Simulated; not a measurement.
{"formula": "K2PbCeS4", "space_group": "P2/m", "property": "effective masses", "method": {"name": "r²SCAN+rVV10 without spin–orbit coupling or phonons, as the bare bands' conductivity masses, averaged over each edge's carriers at 300 K", "program": "The DFT code and BoltzTraP2 26.3.1"}, "notes": ["A carrier's mass is the harmonic mean over directions.", "The distance to the next band is the least at one k-point, among the states within 0.1 eV of the edge.", "Spin–orbit coupling on its heavy atoms can change the masses markedly.", "Values are capped at 50 mₑ. A heavier mass is only rough, and the interpolation's noise can make it far too light.", "Coordinates of k are in the reciprocal axes of the conventional cell.", "The remaining notes are on the crystal's structure and ground state.", "r²SCAN leaves the 4f electron of trivalent Ce at the Fermi level, which can make an insulator a metal. A partly filled 4f shell has several states in r²SCAN, and a calculation can end in one that is up to 0.1 eV per atom above the lowest.", "Without spin–orbit coupling, the gap in r²SCAN+rVV10 of a compound of Pb, Bi or Po can be far wider than the real one, as it is in PbTe and Bi₂Te₃.", "With spin–orbit coupling a gap in r²SCAN+rVV10 is usually too narrow, so it needn't be nearer the real one than the gap without."], "caution": "Some of these results are doubtful; see the notes after them.", "values": {"electron_mass_mₑ": 19, "electron_masses_by_direction_mₑ": {"along b": 6.3, "at 14° from [101]": "over 50", "at 12° from [10−1]": "over 50"}, "electron_density_of_states_mass_mₑ": 27, "effective_density_of_conduction_states_at_300_K_per_cm3": 3.6e+21, "conduction_bottom_at": "zone-boundary point k = (0, 0.5, 0.5)", "distance_to_the_next_conduction_band_eV": 0.0, "hole_mass_mₑ": 0.96, "hole_masses_by_direction_mₑ": {"at 8° from a": 0.47, "along b": 1.4, "at 8° from the normal to the ab plane": 3.6}, "hole_density_of_states_mass_mₑ": 1.2, "effective_density_of_valence_states_at_300_K_per_cm3": 3.3e+19, "valence_top_at": "zone-boundary point k = (0.5, 0, 0)", "distance_to_the_next_valence_band_eV": 0.76}, "structure": {"cell": {"a": 7.295, "b": 4.18, "c": 7.574, "beta": 108.12}, "sites": [["K", "1a", 0, 0, 0], ["K", "1e", 0.5, 0.5, 0], ["Pb", "1f", 0, 0.5, 0.5], ["Ce", "1g", 0.5, 0, 0.5], ["S", "2m", 0.2623, 0, 0.7106], ["S", "2n", 0.2815, 0.5, 0.2936]], "relaxed_in": "r²SCAN+rVV10", "starting_structure": "a calculated one from the Alexandria database"}, "ground_state": {"method": "r²SCAN+rVV10", "program": "dft", "energy_above_hull_meV_per_atom": 0, "magnetic_order": "none"}, "notes_on_the_results": {"notes": ["Electrons, whose edge lies at the zone-boundary point k = (0, 0.5, 0.5): 6.35 mₑ along b, 430 at 14° from [101] and 1400 at 12° from [10−1], with a harmonic mean of 18.7. Their density-of-states mass, with all bands and valleys, is 27.3 mₑ. At the edge's own wavevector, the next band lies 0.02 eV higher. Among the states within 0.1 eV of the edge, that vertical distance falls to zero.", "The gap of these bands, 0.62 eV, is well under HSE06's with spin–orbit coupling, 1.25, so their edges may be other states than the real ones, or have other shapes.", "The conduction band may be cerium's 4f, which r²SCAN misplaces.", "A check of the slopes at some points suggests that the interpolation makes the electrons about 11% too heavy.", "The remaining notes are on the crystal's structure and ground state.", "Its Ce comes out tetravalent, with no moment, which is doubtful in a compound without N, O, F or Cl: in our tests Ce was trivalent in all 30 such compounds that had a gap and a measured structure, though most of their formulas ask for that. So the real crystal, if it exists, may have moments on Ce, and then a narrower gap or none, whatever the method's usual error."], "on_the_method": {"known_error": "We have no test on bands as narrow as its electrons', whose masses depend strongly on the functional, and whose real carriers often hop as small polarons."}}, "run_times": {"this_property": ["r²SCAN+rVV10 single point with band energies, 5 runs (8 atoms, 96 k-points): from 7 s (bands at 75 k-points) to 12 s (bands at 320 k-points) on 16 vCPUs (AMD EPYC), summing to 54 s.", "r²SCAN+rVV10 single point with band energies (8 atoms, 96 k-points, bands at 1 k-point): 11 s on 4 vCPUs (AMD EPYC).", "BoltzTraP2, band interpolation and Boltzmann transport (8 atoms, 8 bands, 589 irreducible k-points): 10 s on 4 vCPUs (AMD EPYC).", "Together these used 16 vCPU-minutes."]}}